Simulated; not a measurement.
{"formula": "Sr4GaSn3", "space_group": "Pmm2", "property": "plasma frequency and Fermi velocity", "method": {"name": "r²SCAN", "program": "The DFT code and BoltzTraP2 26.3.1", "known_error": "In our tests on 28 metals, its plasma frequencies missed the measured ones by 13% in the median and were mostly too high, most of all in the magnets Fe and FeSn, at 1.7 and 2.6 times the measured."}, "notes": ["BoltzTraP2 interpolated the bands from 360 irreducible k-points. The sums over the Fermi surface are at 300 K, without spin–orbit coupling. The plasma frequency is Drude's, unscreened. All electrons are taken to have one mean free path λ, which isn't calculated. Correlations that make electrons heavier are left out."], "structure": {"cell": {"a": 4.531, "b": 4.996, "c": 12.02}, "sites": [["Sr", "1a", 0, 0, 0], ["Sr", "1b", 0, 0.5, 0.4898], ["Sr", "1c", 0.5, 0, 0.7189], ["Sr", "1d", 0.5, 0.5, 0.2235], ["Ga", "1a", 0, 0, 0.2833], ["Sn", "1b", 0, 0.5, 0.7807], ["Sn", "1c", 0.5, 0, 0.4268], ["Sn", "1d", 0.5, 0.5, 0.9354]], "relaxed_in": "r²SCAN", "starting_structure": "a calculated one from the Materials Project"}, "values": {"plasma_frequency_eV": 2.09, "rms_fermi_velocity_1e5_m_per_s": 4.52, "resistivity_times_mean_free_path_1e-16_ohm_m2": 56.0, "lowest_plasma_frequency_eV": 0.54, "highest_plasma_frequency_eV": 3.06, "resistivity_times_mean_free_path_along_best_axis_1e-16_ohm_m2": 28.1, "resistivity_times_mean_free_path_along_worst_axis_1e-16_ohm_m2": 463}, "ground_state": {"method": "r²SCAN", "program": "dft", "energy_above_hull_meV_per_atom": 15, "magnetic_order": "none"}, "notes_on_the_results": {"notes": ["The plasma frequency is 3.06 eV along b, 1.85 along a and 0.54 along c, with a root mean square of 2.09. On their own k-mesh, these sums have 0.28 states per eV and atom at the Fermi level.", "The resistivity times λ is 28.1 × 10⁻¹⁶ Ω m² along b, 63.2 along a and 463 along c, with a harmonic mean of 56.0."]}, "run_times": {"this_property": ["r²SCAN single point with band energies (8 atoms, 168 k-points, bands at 64 k-points): 37 s on 4 vCPUs (AMD EPYC).", "r²SCAN single point with band energies, 4 runs (8 atoms, 168 k-points): from 13 s (bands at 150 k-points) to 22 s (bands at 360 k-points) on 16 vCPUs (AMD EPYC), summing to 74 s.", "BoltzTraP2, band interpolation and Boltzmann transport, 3 runs (8 atoms, 4 bands): from 2 s (64 irreducible k-points) to 5 s (360 irreducible k-points) on 4 vCPUs (AMD EPYC), summing to 10 s.", "Together these used 23 vCPU-minutes."]}}